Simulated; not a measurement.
{"formula": "LiSm2OsO6", "space_group": "P2_1/c", "property": "effective masses", "method": {"name": "r²SCAN without spin–orbit coupling or phonons, as the bare bands' conductivity masses, averaged over each edge's carriers at 300 K", "program": "Our DFT code and BoltzTraP2 26.3.1", "known_error": "We have no test on magnets or on bands as narrow as its electrons', whose masses depend strongly on the functional, and whose real carriers often hop as small polarons."}, "notes": ["A carrier's mass is the harmonic mean over directions.", "The distance to the next band is the least at one k-point, among the states within 0.1 eV of the edge.", "The masses are averaged over magnetic domains.", "Spin–orbit coupling on its heavy atoms can change the masses markedly.", "Real 4f levels, which are left out, can lie within the gap, and then take the place of a band edge.", "The moments are held in their order, which a real crystal may have lost at 300 K. Another order, even of nearly the same energy, can halve or double a heavy mass.", "The remaining notes are on the crystal's structure and ground state.", "Sm is calculated as trivalent, with its 4f electrons held in the core, so their moment and levels are left out. Its PAW file is pslibrary's, regenerated with an added f projector that was set by agreement with VASP.", "Sm's empty 4f level may really lie below the conduction band, and narrow the gap.", "A non-collinear magnetic order, of which none was calculated, may be lower.", "With spin–orbit coupling a gap in r²SCAN is usually too narrow, so it needn't be nearer the real one than the gap without.", "The ground state's values with spin–orbit coupling are our DFT code's without it, plus the changes that VASP finds in r²SCAN, since our DFT code can't add it with our PAW files that hold 4f electrons in the core.", "The magnetic orders were compared without spin–orbit coupling, which is strong on Os, and can change which is lowest.", "r²SCAN can choose the wrong magnetic order, or give one to a crystal that really has none."], "caution": "Some of these results are doubtful; see the notes after them.", "structure": {"cell": {"a": 5.367, "b": 5.762, "c": 9.295, "beta": 124.53}, "sites": [["Li", "2a", 0, 0, 0], ["Sm", "4e", 0.2301, 0.0739, 0.7487], ["Os", "2d", 0.5, 0, 0.5], ["O", "4e", 0.1505, 0.1835, 0.4499], ["O", "4e", 0.2669, 0.7097, 0.4442], ["O", "4e", 0.3598, 0.0347, 0.2552]], "relaxed_in": "r²SCAN", "starting_structure": "a calculated one from the Materials Project"}, "values": {"electron_mass_mₑ": 3.8, "electron_masses_by_direction_mₑ": {"at 21° from [101]": 2.5, "along b": 4.4, "at 14° from [10−1]": 5.9}, "electron_density_of_states_mass_mₑ": 4.1, "effective_density_of_conduction_states_at_300_K_per_cm3": 2.1e+20, "distance_to_the_next_conduction_band_of_its_spin_eV": 0.03, "hole_mass_mₑ": 3.0, "hole_masses_by_direction_mₑ": {"at 4° from the normal to the ab plane": 2.2, "along b": 3.3, "at 4° from a": 4.1}, "hole_density_of_states_mass_mₑ": 3.1, "effective_density_of_valence_states_at_300_K_per_cm3": 1.4e+20, "distance_to_the_next_valence_band_of_its_spin_eV": 0.11}, "ground_state": {"method": "r²SCAN", "program": "our DFT code", "energy_above_hull_meV_per_atom": 0, "magnetic_order_without_4f_moments": "antiferromagnetic"}, "notes_on_the_results": {"notes": ["The gap of these bands, 1.21 eV, is well under HSE06's, 2.42, so their edges may be other states than the real ones, or have other shapes.", "The magnetic cell is twice as large as the crystal's primitive cell. That folds the bands, so the next band can be the same one, brought from another wavevector.", "The remaining notes are on the crystal's structure and ground state.", "The ground state's band edges weren't searched for again with spin–orbit coupling, so its gap with that may be too wide.", "Without a U, the gap in r²SCAN of a compound with moments on an open d shell can be several times too narrow."]}, "run_times": {"this_property": ["Our DFT code, r²SCAN single point with band energies, 5 runs (40 atoms, 96 k-points, spin-polarised): from 66 s (bands at 61 k-points) to 3.5 min (bands at 320 k-points) on 16 vCPUs (AMD EPYC), summing to 12 min.", "BoltzTraP2, band interpolation and Boltzmann transport (40 atoms, 24 bands, 366 irreducible k-points): 11 s on 4 vCPUs (AMD EPYC).", "Together these used 3.2 vCPU-hours."]}}